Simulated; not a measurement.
{"material": "amorphous Ga₅₉Sn₄₁ oxide", "nominal_atomic_percent": {"Ga": 21.81, "O": 63.03, "Sn": 15.16}, "how_its_cells_were_made": "The learned potential PET-MAD-S 1.6 cooled 6 melts of about 100 atoms (starting temperature 3300 to 3600 K) at 73 to 78 K/ps, with its pressure corrected to DFT's, to 45% of their starting temperature, and then to 300 K in a few ps. VASP, in r²SCAN+rVV10 without spin, then relaxed each glass's atoms and volume at 0 K. Springs kept the hot anions from pairing. So fast a quench leaves more disorder than a real glass has, and the composition may really crystallise or unmix.", "cell": "Number 2 of 6. One cell's values scatter about the glass's.", "atoms_in_the_cell": {"Ga": 22, "O": 63, "Sn": 15}, "structure": {"method": "A learned potential's quench, last relaxed in r²SCAN+rVV10 by our DFT code.", "cubic_cell_side_angstrom": 10.644, "positions_angstrom": {"Ga": [[5.25, 0.25, 3.63], [9.3, 7.72, 9.87], [2.53, 5.35, 2.82], [4.16, 10.32, 10.31], [9.39, 2.46, 7.65], [7.19, 9.89, 6.14], [4.46, 4.95, 0.28], [5.56, 2.44, 10.27], [9.94, 9.63, 7.42], [5.31, 3.01, 2.76], [7.77, 0.06, 9.44], [10.05, 2.18, 0.25], [5.13, 7.76, 6.97], [1.13, 5.19, 10.57], [8.17, 8.48, 3.62], [2.53, 7.32, 5.69], [10.4, 2.69, 3.47], [1.43, 0.64, 8.35], [8.25, 6.84, 6.71], [7.98, 1.05, 3.31], [6.06, 3.27, 7.57], [7.65, 6.12, 2.05]], "O": [[9.52, 1.79, 2.08], [1.76, 7.05, 7.35], [3.4, 10.19, 8.55], [2.62, 9.26, 0.16], [3.93, 4.38, 3.79], [10.01, 6.37, 5.83], [6.17, 0.84, 9.61], [6.68, 3.67, 9.28], [9.34, 3.06, 9.43], [6.7, 7.33, 7.77], [4.17, 3.83, 9.51], [5.31, 9.08, 0.34], [7.83, 8.97, 9.9], [1.27, 3.88, 3.47], [8.24, 4.6, 1.22], [0.85, 9.51, 8.57], [7.35, 5.52, 5.6], [5.41, 9.59, 6.63], [9.51, 7.84, 7.97], [2.03, 6.83, 10.36], [8.64, 5.34, 7.92], [0.96, 0.95, 0.68], [10.2, 5.92, 9.81], [2.84, 4.54, 1.06], [8.14, 10.36, 7.59], [6.37, 3.49, 4.27], [4.32, 7.65, 8.63], [1.52, 4.67, 8.63], [7.13, 8.05, 2.11], [0.85, 6.13, 2.02], [1.13, 1.38, 4.0], [2.02, 0.76, 6.53], [1.79, 6.29, 4.42], [3.47, 2.2, 2.57], [4.07, 1.39, 0.24], [10.3, 0.93, 7.84], [4.14, 1.16, 4.86], [7.62, 2.6, 6.88], [9.37, 4.31, 3.72], [6.88, 0.08, 4.58], [2.74, 9.14, 5.51], [5.54, 3.65, 1.08], [0.68, 3.5, 0.62], [8.99, 1.95, 4.58], [0.99, 9.4, 2.81], [4.39, 6.91, 5.56], [10.24, 9.54, 5.61], [9.17, 0.52, 10.55], [4.59, 2.02, 7.58], [7.78, 6.64, 10.39], [9.06, 6.94, 3.14], [4.49, 9.39, 3.12], [10.42, 8.51, 0.57], [10.07, 3.73, 6.5], [8.85, 10.06, 2.91], [5.27, 6.52, 0.43], [2.1, 2.12, 9.17], [2.32, 3.59, 6.1], [7.72, 8.26, 5.42], [6.28, 1.38, 2.51], [5.96, 6.09, 3.1], [3.28, 7.08, 2.32], [4.97, 4.52, 6.8]], "Sn": [[0.04, 5.56, 7.58], [6.21, 7.76, 9.73], [1.22, 10.22, 4.82], [2.41, 2.39, 0.73], [10.24, 10.31, 1.48], [10.54, 5.88, 3.91], [5.13, 7.84, 2.12], [1.66, 7.97, 1.43], [5.44, 5.23, 4.92], [8.26, 3.73, 5.29], [3.04, 3.47, 7.91], [8.32, 4.76, 9.87], [3.95, 0.3, 6.71], [2.38, 8.24, 8.95], [2.69, 2.68, 4.41]]}}, "density": {"method": "The volume that VASP's r²SCAN+rVV10 gave after the learned potential's quench.", "known_error": "It was 4% from the measured density (root mean square) in 45 oxide glasses and dense films.", "g_per_cm3": 5.95}, "thermal_conductivity": {"method": "Calculated by the harmonic theory of Allen and Feldman, in r²SCAN+rVV10 without spin, by our plane-wave PAW DFT code. That relaxed the cell's atoms again at its volume, to 0.003 eV/Å, and found its force constants by perturbation theory, at 500 eV and Γ. They were interpolated to 4×4×4 wavevectors, with the long-ranged forces of the Born charges. A mode's diffusivity sums its couplings to the others by the heat flux, and we gave that sum's delta function a Gaussian's standard deviation of 1.1 meV, which is four spacings of the lower half of the modes. The modes have Bose–Einstein statistics, and the structure is frozen at every temperature. Anharmonicity, the long free paths of sound waves, any electrons' heat and a film's interfaces are left out.", "known_error": "It usually reads low, and it failed its check on films. For about 55 bulk oxide glasses at room temperature, it gave a median 0.8 of the measured value, and 0.65 to 1.1 for eight in ten. About a quarter of those were measured as diffusivities, which we multiplied by our own heat capacities. For 19 oxide and nitride films the median was 0.8 too, but that range was 0.5 to 1.6, and it predicted the changes between one laboratory's films no better than assuming none. In–Zn and In–Ga–Zn oxides read 0.45 to 0.75, and no oxide of Hf or Zr could be checked. Other temperatures are nearly unchecked, and the cold values can be much lower still, as Si₃N₄'s was at 100 K.", "at_300_k_w_per_m_k": 0.887, "along_x_y_and_z_at_300_k_w_per_m_k": [0.938, 0.894, 0.828], "by_temperature_w_per_m_k": {"100 K": 0.473, "150 K": 0.638, "200 K": 0.752, "250 K": 0.831, "300 K": 0.887, "400 K": 0.956, "500 K": 0.994, "600 K": 1.02}}, "dielectric_response": {"method": "Perturbation theory in r²SCAN+rVV10 by our DFT code, on a shifted 2×2×2 mesh, with the ions' part from the harmonic modes at Γ. One soft mode can dominate that part in a cell.", "known_error": "These weren't themselves checked against measurements. In 356 oxide cells both constants were a median 2% above those of a method in VASP, whose static constant erred by about 25% against measured oxides. That one was 1.6 to 1.8 times too high for five of nine films with much La or Zr, and only 0.4 to 0.6 of the four highest measured constants, those of Nb₂O₅, SrTa₂O₆, LaLuO₃ and a bismuth borate.", "electronic_dielectric_constant": 3.98, "static_dielectric_constant": 14.0, "mean_born_charges_e": {"Ga": 3.05, "O": -2.04, "Sn": 4.09}}, "run_times": ["r²SCAN+rVV10 relaxation, perturbation theory with a field and Allen–Feldman sums in our DFT code (100 atoms): 616 s on 16 vCPUs (AMD EPYC)."]}